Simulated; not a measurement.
{"formula": "Ta2N", "space_group": "P-31m", "property": "surface energy and work function", "of": {"face": "(1 1 -2 1)", "terminations": ["3 Ta, with 2 N at 0.19 Å beneath it as cut", "N, with 3 Ta at 0.98 Å beneath it as cut"]}, "method": {"name": "r²SCAN on a slab", "program": "dft", "known_error": "In our r²SCAN tests, work functions were 0.2 eV too low on average and up to 0.7 (37 faces of 16 crystals), and five elements' mean surface energies within 21% of measurement; compounds' are untested."}, "notes": ["The surface stress is rough: in our test on one face of a metal, it went from 0.8 to 1.9 N/m with the mesh and the thickness.", "The cut breaks 41.0 Ta–Ta (3.00 to 3.06 Å) and 13.7 Ta–N (2.14 to 2.16 Å) bonds per nm², for the two new faces together.", "The slab's two sides differ, so its energy and stress are their means, and any pair of numbers is in the order of the terminations.", "The slab is bare and stoichiometric. A learned potential (PET-OMat) chose its cut and starting positions, from which r²SCAN relaxed it, with its middle held. A reconstruction may have been missed, and no other thickness was tried.", "The values leave out spin–orbit coupling."], "structure": {"cell": {"a": 5.292, "c": 4.928}, "sites": [["Ta", "6k", 0.3333, 0, 0.2466], ["N", "1a", 0, 0, 0], ["N", "2d", "1/3", "2/3", 0.5]], "relaxed_in": "r²SCAN", "starting_structure": "a calculated one from the Materials Project", "slab": {"atoms": 45, "thickness_A": 11.7, "surface_cell": {"a": 7.23, "b": 7.23, "gamma": 78.7}}}, "values": {"mean_surface_energy_J_per_m2": 2.47, "work_function_eV": [4.24, 4.1], "mean_tensile_surface_stress_averaged_over_directions_N_per_m": 2.7, "outer_atoms_move_out_from_slab_middle_A": [{"Ta": -0.17}, {"N": -0.2}]}, "ground_state": {"method": "r²SCAN", "program": "dft", "energy_above_hull_meV_per_atom": 0, "magnetic_order": "none"}, "notes_on_the_results": {"notes": ["Another cut of this face gives 2.44 J/m²."]}, "run_times": {"this_property": ["The learned potential PET-OMat, first guess at the structure, which DFT may not use (9 atoms): 10 s on 4 vCPUs (Intel Xeon).", "The learned potential PET-OMat, screening and relaxations of candidate slabs, 3 runs (at most 112 atoms): from 56 s (1 face) to 3.6 min (12 faces) on 16 vCPUs (Intel Xeon), summing to 5.6 min.", "r²SCAN relaxation in a fixed cell, 6 runs (cell with vacuum): from 43 s (27 atoms, 49 k-points, 5 steps) to 30 min (90 atoms, 15 k-points, 6 steps) on 16 vCPUs (AMD EPYC), summing to 50 min.", "r²SCAN single point, 12 runs: from 7 s (9 atoms, 1,694 k-points) to 12 min (90 atoms, 32 k-points, cell with vacuum) on 16 vCPUs, summing to 23 min.", "Together these used 21 vCPU-hours.", "These runs were for 6 cuts of its faces together."]}}